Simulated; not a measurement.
{"formula": "BaZn2As2", "space_group": "Pnma", "property": "point defect", "of": {"defect": "As vacancy", "site": ["As", "4c", 0.3504, 0.25, 0.0399]}, "method": {"name": "HSE06 supercell at one k-point, with the atoms held where r²SCAN left them after a search in PBEsol, and corrected for its size", "program": "VASP 6.6.1, with our DFT code for the band gap and the permittivities, our DFT code for the step to the valence-band top, and pydefect 0.10.1 for the correction", "known_error": "Seven anion vacancies' levels were 0.5 eV from measured ones on average. Any check of this hybrid's levels against measurement, here or in the notes, used r²SCAN's step from the supercell's highest filled level to the valence-band top. None was repeated with the hybrid's own step, which is used here. That step is calculated in our DFT code, and is taken to be the same in VASP."}, "caution": "Some of these results are doubtful; see the notes after them.", "structure": {"cell": {"a": 10.032, "b": 4.246, "c": 10.874}, "sites": [["Ba", "4c", 0.247, 0.25, 0.3262], ["Zn", "4c", 0.048, 0.25, 0.6172], ["Zn", "4c", 0.099, 0.25, 0.0505], ["As", "4c", 0.3504, 0.25, 0.0399], ["As", "4c", 0.4788, 0.25, 0.6595]], "relaxed_in": "r²SCAN", "starting_structure": "a measured one from the Crystallography Open Database"}, "values": {"host_band_gap_eV": 0.78, "stable_charges": [1, -2], "further_charges_may_be_stable": true, "transition_levels": [{"charges": "+1/-2", "above_valence_band_eV": null, "below_conduction_band_eV": null}]}, "ground_state": {"method": "r²SCAN", "program": "our DFT code", "energy_above_hull_meV_per_atom": 0, "magnetic_order": "none"}, "notes_on_the_results": {"notes": ["Charges from +3 to −3 were calculated, in a supercell of 60 atoms whose images lie 10.0 Å apart. There, at one mean-value k-point, away from Γ, VASP relaxed 24 defect structures with PBEsol, and then, with r²SCAN, the best at each charge that the defect held. A relaxation stops, often at its first step in the second functional, once it is predicted to gain under 4 meV more in the first or 8 meV in the second, and that gain is counted. One that runs out of steps may have up to 50 meV left. The size correction (after Kumagai and Oba) uses a static permittivity of 19 to 24 by axis, from our DFT code's perturbation theory with r²SCAN. That functional gives this crystal a direct gap of only 0.54 eV, so the permittivity is a rough one, from a coarse k-mesh that avoids the points of high symmetry. Of two sites it is on the one that is lowest at a charge of +3, by 0.22 eV in PBEsol. Its other charges were started only there, and on another site its levels may differ.", "VASP then ran HSE06 on six of the defect's structures and on the perfect cell, with the atoms held. Those are the states that were stable in r²SCAN or might become so, and the hybrid hasn't tested any other charge. The valence-band top is the perfect cell's highest level, moved by HSE06's own step from its k-point to the true top, and the gap of 0.8 eV is HSE06's by our DFT code. The step from the perfect cell's highest filled level to the valence-band top is 0.30 eV, by two HSE06 runs in our DFT code on r²SCAN's structures: the perfect supercell at its one k-point, and the crystal's own cell on a k-mesh. Having only one k-point shifts that level, usually downwards through the exact exchange, and counting the step from it cancels that error.", "As the Fermi level rises through the gap, the defect's charge seems to go from +1 to −2. A charge between +1 and −2 may be stable too.", "At a charge of +1, its 4 nearest Zn (at first 2.50 to 2.62 Å away) move by up to 0.2 Å outwards and 0.2 Å inwards. At a charge of −2, with one unpaired electron and 35% of the atoms' spin on two Zn, one Zn atom nearby moves 2.5 Å, into the empty site, and then has 3 Zn at 2.45 to 2.53 Å and 3 Ba at 3.19 to 3.32 Å.", "That near the conduction-band bottom, and at so high a charge, (+1/−2) may not lie in the gap at all, given the error of the correction for the cell's size.", "At a charge of −2 it has in effect become Zn on As's site beside a vacancy of Zn. No barrier to that change was calculated, so a plain vacancy may persist, with other levels. Only the nearest neighbours are listed, so longer bonds may be left out.", "The study in r²SCAN has these doubts, which the hybrid hasn't tested. With the Fermi level at the conduction-band bottom, Zn on As's site and a distant vacancy of Zn together cost 0.7 eV less, so there this vacancy may turn into such a pair. A separate search, for the crystal's doping limits, found this defect lower, with a formation energy at the valence-band top of 2.88 eV at a charge of −2, though perhaps on another site. So a stable charge or a level may be missing or wrong here.", "At some charges this defect may have a lower structure than the one that is described here, on this site or another. So the values that this is likeliest to change aren't given, and the others are for the structures that were found.", "The remaining notes are on the crystal's structure and ground state.", "Learned potentials relaxed some other structures of this formula and put them higher, and DFT didn't calculate them, so one may still be lower.", "At its size, the gap in r²SCAN is typically 20 to 40% too narrow, by our tests, and can be under half the real one."]}, "run_times": {"this_property": ["Our DFT code, r²SCAN single point (20 atoms, 24 k-points): 17 s on 4 vCPUs (Intel Xeon 6975P-C).", "Our DFT code, HSE06 single point (20 atoms, 32 k-points): 1.8 min on 32 vCPUs (AMD EPYC).", "Our DFT code, r²SCAN single point with band energies (20 atoms, 63 k-points, bands at 4 k-points): 18 s on 4 vCPUs (AMD EPYC 9R45).", "Our DFT code, r²SCAN DFPT permittivity and Born charges with their ground state (20 atoms, 20 k-points): 46 s on one H100 GPU.", "Our DFT code, r²SCAN DFPT Γ-point phonons with their ground state (20 atoms, 20 k-points): 24 min on 16 vCPUs (AMD EPYC).", "pydefect, finite-size charge corrections, 32 runs: 2 to 3 s each on 4 vCPUs, summing to 81 s.", "Our DFT code, HSE06 single point of the perfect supercell for the step to the valence-band top (60 atoms, 1 k-point): 16 s on 16 vCPUs (Intel Xeon).", "Our DFT code, HSE06 single point with band edges for the step to the valence-band top (20 atoms, 54 k-points): 23 s on 16 vCPUs (Intel Xeon).", "Its runs, timed or not, include those on the perfect crystal, and the semilocal search for the defect's structures."]}}